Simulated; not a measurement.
{"formula": "K3B3O4(OH)4·2H2O", "space_group": "Cmc2_1", "property": "spin–orbit splittings at the band edges", "method": {"name": "r²SCAN with spin–orbit coupling", "program": "dft", "known_error": "In our tests on 11 semiconductors with no atom heavier than tellurium, r²SCAN's split-off energies were typically 5% under the measured ones (in Carrier and Wei, arXiv:cond-mat/0403409), while its gaps are usually too narrow, and its spin splittings have had only one test against measurement (Sakano et al., arXiv:1205.3005)."}, "notes": ["The bands, and so the gap, were made self-consistent with spin–orbit coupling, with no atom moved.", "Coordinates of k are in the reciprocal axes of the conventional cell.", "The remaining notes are on the crystal's structure and ground state.", "The gap in r²SCAN is typically 20 to 30% too narrow, by our tests."], "structure": {"cell": {"a": 13.612, "b": 7.797, "c": 8.989}, "sites": [["K", "4a", 0, 0.0623, 0], ["K", "8b", 0.2116, 0.4519, 0.0077], ["H", "8b", 0.0776, 0.272, 0.5356], ["H", "8b", 0.1007, 0.2225, 0.7596], ["H", "8b", 0.1601, 0.0484, 0.77], ["H", "8b", 0.2321, 0.2184, 0.2403], ["B", "4a", 0, 0.4779, 0.7421], ["B", "8b", 0.092, 0.2522, 0.3052], ["O", "4a", 0, 0.1685, 0.2745], ["O", "4a", 0, 0.3115, 0.697], ["O", "8b", 0.0882, 0.438, 0.2657], ["O", "8b", 0.1249, 0.2319, 0.4616], ["O", "8b", 0.1592, 0.1672, 0.8077], ["O", "8b", 0.169, 0.1677, 0.2122]], "relaxed_in": "r²SCAN", "starting_structure": "a measured one from the Crystallography Open Database"}, "values": {"r²SCAN_gap_without_the_coupling_eV": 5.3, "r²SCAN_gap_with_the_coupling_eV": 5.3, "valence_top_at": "near k = (1, 0.33, 0)", "conduction_bottom_at": "Γ", "valence_spin_splitting_meV": 1, "conduction_spin_splitting_meV": 0, "conduction_spin_splitting_coefficient_α_eV_Å": "under 0.05"}, "ground_state": {"method": "r²SCAN", "program": "dft", "energy_above_hull_meV_per_atom": 0, "magnetic_order": "none"}, "notes_on_the_results": {"notes": ["Without the coupling, neither edge is a threefold level that lies clear of the other bands, so no split-off energy is given.", "Spins at the valence edge: the band's two branches lie within 1 meV of each other. The edge is a valley away from the k-points at which time reversal makes them meet, so it has no linear coefficient.", "Spins at the conduction edge: the band's two branches lie within 1 meV of each other. Near Γ they have no splitting that is linear in k, or one with a coefficient under 0.05 eV Å."]}, "run_times": {"this_property": ["r²SCAN+SOC single point with band energies (48 atoms, 3×3×3 k-mesh, with a search for the band edges over many further k-points): 1.8 min on 16 vCPUs (AMD EPYC)."]}}